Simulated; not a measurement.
{"formula": "LaVO4", "space_group": "I4_1/amd", "property": "a calculation that gave no result", "of": {"calculation": "a search for hops in a learned potential", "settings": {"ion": "O", "by": "interstitial"}}, "method": {"name": "a search for hops in a learned potential, for the crystal as relaxed in r²SCAN", "program": "UPET 0.3.1, and the DFT code"}, "notes": ["The remaining notes are on the crystal's structure and ground state.", "In our tests on thirteen oxides of pentavalent V, the gap in r²SCAN was from 13% narrower than the measured one to 30% wider, and more often wider."], "structure": {"origin_choice": 2, "cell": {"a": 7.468, "c": 6.542}, "sites": [["La", "4a", 0, 0.75, 0.125], ["V", "4b", 0, 0.25, 0.375], ["O", "16h", 0, 0.0731, 0.2087]], "relaxed_in": "r²SCAN", "starting_structure": "a calculated one from the Materials Project"}, "ground_state": {"method": "r²SCAN", "program": "dft", "energy_above_hull_meV_per_atom": 0, "magnetic_order": "none"}, "notes_on_the_results": {"notes": ["No barrier is given for interstitial O, since the search in the learned potential failed to reach the saddle of a hop that may decide the barrier, and a second search, in PET-OMat, gave no sound path either. So DFT had no sound path to calculate. The search ran in the learned potential PET-MAD, in a supercell of 48 atoms that repeats every 9.9 Å, with the crystal's lattice held. The interstitial and its saddles were then relaxed again in a cell of 288 atoms (16.8 Å), whose energies are given. The potential has no notion of charge. The interstitial is at (0.10, 0.06, 0.20), with 1 V at 1.94 Å and 1 O at 1.48 Å. Energies are counted from the interstitial's lowest form. The lowest hops are one of 3.35 Å, with its saddle at 0.11 eV (1.43 in the smaller cell); one of 2.95 Å, at 0.65 eV (1.32 in the smaller cell). Of 24 candidate hops, 2 were followed to a saddle. As the potential relaxes them, without DFT, the hops that it followed to a saddle cross the crystal along ⟨111⟩ at 0.65 eV, which fails a check and may be far off. That figure doesn't count as a value. Halfway along, and roughly relaxed by the potential in the smaller cell, one hop whose saddle wasn't reached lies at 0.23 eV. The search broke down there, so that is no result. Its band had its highest image at 6.59 eV when given up, which is no result either. The search was then repeated with PET-OMat as the potential. As the potential relaxes them, without DFT, the hops that it followed to a saddle cross the crystal along a, or along a like direction in a separate row at 0.79 eV, which fails a check and may be far off. That figure doesn't count as a value. Every barrier, place, length and energy here, but the perfect crystal's, comes from structures that the learned potential relaxed and DFT didn't. Fixed settings of the search for hops, unless a run says otherwise: BFGS relaxes the defect's forms to 0.015 eV/Å or for 150 steps, whichever comes first. A band starts with 5 to 9 images between its ends, and has springs of 1 eV/Å² and the improved tangent. FIRE moves it to 0.3 eV/Å or for 25 steps, and then, with its top image climbing and looser limits for the others, to 0.04 eV/Å or for 80 steps. A band that passes a resting place is split there. A top image that hasn't settled is then moved on its own, by BFGS. A hop is given up if its ends relax to other places, if over 0.12 eV/Å is left on its top image, or if an atom jumps over 2.2 Å between images. In a larger cell BFGS relaxes each form and saddle to 0.01 eV/Å or for 110 steps, with a saddle kept from moving along its band. Any band still running 120 minutes into the search is stopped, and so is any relaxation at 180 minutes. Within one search, any second potential only recalculates the energies, with no atom moved, and its figures aren't given here."]}, "run_times": {"this_calculation": ["The learned potential PET-MAD, relaxations and nudged elastic bands for an interstitial's hops (49 atoms, at least 2 paths, minima and saddles relaxed again with 289 atoms): 26 min on 16 vCPUs (AMD EPYC).", "The learned potential PET-OMat, relaxations and nudged elastic bands for an interstitial's hops (49 atoms, at least 3 paths, minima and saddles relaxed again with 289 atoms): 22 min on 16 vCPUs (AMD EPYC).", "Together these used 13 vCPU-hours."]}}